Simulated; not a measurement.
{"formula": "Be2C", "space_group": "Fm-3m", "property": "point defect", "of": {"defect": "N on C's site"}, "method": {"name": "HSE06 supercell at one k-point, with the atoms held where r²SCAN left them after a search in PBEsol, and corrected for its size", "program": "VASP 6.6.1, with our DFT code for the band gap and the permittivities, and pydefect 0.10.1 for the correction"}, "notes": ["Charges from +1 to −1 were calculated, in a supercell of 108 atoms whose images lie 9.7 Å apart. There, at one mean-value k-point, away from Γ, VASP relaxed nine defect structures with PBEsol, and then, with r²SCAN, the best at each charge that the defect held. A relaxation stops, often at its first step in the second functional, once it is predicted to gain under 4 meV more in the first or 8 meV in the second, and that gain is counted. One that runs out of steps may have up to 50 meV left. The size correction (after Kumagai and Oba) uses a static permittivity of 14.5.", "Only the nearest neighbours are listed, so longer bonds may be left out.", "A shallow level's depth isn't the hybrid's own, since the model takes its mass and permittivity from the study in r²SCAN.", "The remaining notes are on the crystal's structure and ground state.", "The gap in r²SCAN is typically 20 to 30% too narrow, by our tests."], "caution": "Some of these results are doubtful; see the notes after them.", "values": {"host_band_gap_eV": 1.91, "stable_charges": [1, 0], "transition_levels": [{"charges": "+1/0", "above_valence_band_eV": 1.89, "below_conduction_band_eV": 0.02, "kind": "shallow donor"}]}, "structure": {"cell": {"a": 4.321}, "sites": [["Be", "8c", 0.25, 0.25, 0.25], ["C", "4a", 0, 0, 0]], "relaxed_in": "r²SCAN", "starting_structure": "a measured one from the Crystallography Open Database"}, "ground_state": {"method": "r²SCAN", "program": "our DFT code", "energy_above_hull_meV_per_atom": 0, "magnetic_order": "none"}, "notes_on_the_results": {"notes": ["VASP then ran HSE06 on two of the defect's structures and on the perfect cell, with the atoms held. Those are the states that were stable in r²SCAN or might become so, and the hybrid hasn't tested any other charge. The valence-band top is the perfect cell's highest level, moved by r²SCAN's step from its k-point to the true top, and the gap of 1.9 eV is HSE06's by our DFT code.", "As the Fermi level rises through the gap, the defect's charge goes from +1 to 0. (+1/0) is shallow: no deeper state of its electron was found, and a hydrogen-like model with a calculated band mass of 0.29 free-electron masses binds it by roughly 0.019 eV. No negative state was found to be stable in the gap.", "Counting from the valence-band top, the study from r²SCAN's energies, in the same gap, has (+1/0) shallow, about 0.019 eV from the conduction-band bottom by a hydrogen-like model.", "At a charge of +1, it has 8 Be at 1.91 Å, where C had 8 Be at 1.87 Å.", "In HSE06 some of the charge is in a band at a charge of 0, so that state is left out.", "At a charge of −1 the extra electrons spread widely from each of the search's usual starting structures that settled in PBEsol, whose conduction band lies too low. So three distorted starting structures were relaxed again at a k-point where that band lies 0.92 eV higher. None gave a settled structure with those electrons localised in the gap. A DX centre isn't ruled out.", "These further numbers aren't settled. A state at a charge of 0 isn't counted, since some of the charge is in a band. If it is counted, then by HSE06's own states, at +1 and 0, (+1/0) lies 0.27 eV inside the conduction band. The energy of so spread an electron depends on the cell. At its one k-point, the perfect crystal's lowest empty level lies 0.78 eV above the conduction-band bottom, and the electron gains up to 0.18 eV by exchange with itself."], "on_the_method": {"known_error": "Twenty donors' levels were 0.13 eV from measured ones on average, but the eight deeper than 0.1 eV were 0.3 off and the worst 1.2."}}, "run_times": {"this_property": ["Our DFT code, r²SCAN single point (3 atoms, 432 k-points): 4 s on 4 vCPUs (AMD EPYC).", "Our DFT code, HSE06 single point with band energies (3 atoms, 432 k-points, bands at 1 k-point): 5 s on 16 vCPUs (AMD EPYC).", "Our DFT code, r²SCAN single point with band energies (3 atoms, 10×10×10 k-mesh, bands at 4 k-points): 4 s on 4 vCPUs (AMD EPYC).", "Our DFT code, r²SCAN DFPT Γ-point phonons, permittivity and Born charges with their ground state (3 atoms, 432 k-points, further k-points of its own for the field's response): 6 s on 4 vCPUs (AMD EPYC).", "pydefect, finite-size charge corrections, 9 runs: 2 to 3 s each on 4 vCPUs, summing to 19 s.", "Its runs, timed or not, include those on the perfect crystal, and the semilocal search for the defect's structures."]}}